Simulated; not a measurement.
{"formula": "NiAuBi4", "space_group": "C2/c", "property": "plasma frequency and Fermi velocity", "method": {"name": "r²SCAN+rVV10", "program": "The DFT code and BoltzTraP2 26.3.1", "known_error": "In our tests on 28 metals, its plasma frequencies missed the measured ones by 13% in the median and were mostly too high, most of all in the magnets Fe and FeSn, at 1.7 and 2.6 times the measured."}, "notes": ["BoltzTraP2 interpolated the bands from 4313 irreducible k-points. The sums over the Fermi surface are at 300 K, without spin–orbit coupling. The plasma frequency is Drude's, unscreened. All electrons are taken to have one mean free path λ, which isn't calculated. Correlations that make electrons heavier are left out."], "values": {"plasma_frequency_eV": 3.86, "rms_fermi_velocity_1e5_m_per_s": 5.12, "resistivity_times_mean_free_path_1e-16_ohm_m2": 18.6, "lowest_plasma_frequency_eV": 3.49, "highest_plasma_frequency_eV": 4.34, "resistivity_times_mean_free_path_along_best_axis_1e-16_ohm_m2": 15.1, "resistivity_times_mean_free_path_along_worst_axis_1e-16_ohm_m2": 21.6}, "structure": {"cell": {"a": 8.591, "b": 13.2, "c": 6.075, "beta": 118.25}, "sites": [["Ni", "4e", 0, 0.032, 0.25], ["Au", "4e", 0, 0.3673, 0.25], ["Bi", "8f", 0.1235, 0.1811, 0.5957], ["Bi", "8f", 0.2255, 0.442, 0.8468]], "relaxed_in": "r²SCAN+rVV10", "starting_structure": "a calculated one from the Alexandria database"}, "ground_state": {"method": "r²SCAN+rVV10", "program": "dft", "energy_above_hull_meV_per_atom": 106, "magnetic_order": "none"}, "notes_on_the_results": {"notes": ["The plasma frequency is 4.34 eV at 9° from [10−1], 3.71 at 13° from [101] and 3.49 along b, with a root mean square of 3.86. On their own k-mesh, these sums have 0.55 states per eV and atom at the Fermi level.", "The resistivity times λ is 15.1 × 10⁻¹⁶ Ω m² at 10° from [10−1], 20.4 at 12° from [101] and 21.6 along b, with a harmonic mean of 18.6."]}, "run_times": {"this_property": ["r²SCAN+rVV10 single point with band energies, 13 runs (12 atoms, 175 k-points): from 22 s (bands at 77 k-points) to 86 s (bands at 1,079 k-points) on 16 vCPUs, summing to 11 min.", "BoltzTraP2, band interpolation and Boltzmann transport, 4 runs (12 atoms, 6 bands): from 3 s (77 irreducible k-points) to 11 s (1,488 irreducible k-points) on 4 vCPUs (AMD EPYC), summing to 23 s.", "BoltzTraP2, band interpolation and Boltzmann transport (12 atoms, 6 bands, 4,313 irreducible k-points): 43 s on 32 vCPUs (AMD EPYC).", "Together these used 3.3 vCPU-hours."]}}